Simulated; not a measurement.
{"material": "LaPd₅ on AlGaN₂(10-10)", "family": "contacts to nitride semiconductors", "design": {"semiconductor": "AlGaN2", "face": "(10-10)", "contact": "LaPd5"}, "name": "LaPd₅ on AlGaN₂(10-10)", "semiconductor": "AlGaN2", "semiconductor_face": "(10-10)", "contact": "LaPd5", "contact_structure": "relaxed from COD 1522597", "contact_space_group": "P6/mmm", "spin": "none, so any magnetic order is left out", "terminating_element": null, "segregated_element": null, "method": "Periodic cells of alternating semiconductor and contact, each with two interfaces and its own orientation of the contact, which takes the strain. The learned potential PET-MAD chose each cell's endings and arrangement. Our DFT code then relaxed all but the semiconductor's middle in r²SCAN (PAW, 480 eV). A barrier joins r²SCAN's Fermi level to the bulk's HSE06 band edges through the electrostatic potential in that middle, with spin–orbit coupling in the valence edge. It is the named face's, and the interface energy is the mean of that face's and the opposite one's. The interface energy is against the bulk semiconductor and the strained contact, whose strain energy is the learned potential's, at the chemical potentials given, which are in the middle of any range that is left free, and against the pure element for any added atoms. That with no reservoir has each cell at the potentials that favour it least, of those that the two crystals allow with the difference between the two mixed elements held as given. A relaxation has settled once its forces are under 0.12 eV/Å and the next step promises under 0.03 eV, or once they are under 0.35 eV/Å and two steps have gained under 0.03 eV.", "check_against_measurements": {"summary": "This method failed its comparison with measurements on such contacts. Against published electron barriers of 13 contacts on GaN and AlN, it was 1.16 eV off (root mean square), though studies of n-type and p-type layers differ by more than that among themselves. Within one study, the difference between two contacts was 1.00 eV off, which is worse than the 0.42 eV of predicting none. AlGaN₂, BN, most compounds and interface energies are unchecked. That comparison came before the search was made to favour stoichiometric faces, and a rerun of most of its cases was still worse than predicting none. The calculated gaps of GaN and AlN are 3.15 and 5.61 eV, against a measured 3.43 (Liu et al., MRS Proceedings) and 6.02 (Physical Review B 82, 075208, 2010). So these values are this method's, and aren't known to be a real contact's.", "properties": {}}, "notes": ["this face is nonpolar, but the ordered crystal's two sides differ, so the barrier is one side's, and is rough, as the potential's slope in the semiconductor's middle is followed in a straight line to the face", "every interface is clean and at 0 K; the search lets the outer 3 to 4 Å of each crystal mix, which for a reactive metal can take up most or all of the contact, as that may be only 11 Å thick", "the search is short and can miss the lowest arrangement, and the barriers have no image lowering or band bending", "the k-mesh is shifted to leave out the zone's centre, so states at a band's very edge aren't sampled; a negative barrier means that the Fermi level lies in the band, and its size is rough", "VASP supplied the band edges' small steps from the k-mesh to the true extrema, and the spin–orbit shift", "the two mixed elements' chemical potentials differ as the energies of formation of AlN and GaN do, or as nearly as the contact allows", "in choosing the cells, any more or less N than a stoichiometric face has was priced at whichever end of the semiconductor's range of chemical potentials favours it least", "AlGaN₂ is an ordered crystal, which stands for the alloy with equal parts"], "electron_barrier_eV": 2.16, "hole_barrier_eV": 2.03, "hse06_band_gap_eV": 4.18, "interface_energy_J_per_m2": 1.0, "interface_energy_with_no_reservoir_J_per_m2": 1.62, "values_are": "means over the cells", "cells_without_a_result": 0, "barrier_standard_error_eV": 0.14, "barrier_standard_error_is": "from the 0.27 eV by which such a contact's cells usually scatter", "chemical_potentials_against_the_elements_eV": {"Al": -2.6, "Ga": -0.65, "N": -0.65, "La": -1.82, "Pd": -0.36}, "cells": [{"contact_face": "(0001)", "contact_strains_percent": [2.0, -4.6], "area_angstrom2": 48.1, "formula": "Al27Ga27La8N54Pd34", "electron_barrier_eV": 2.21, "hole_barrier_eV": 1.98, "interface_energy_J_per_m2": 1.04, "rough_electron_barrier_at_the_opposite_face_eV": 2.06, "k_mesh": [6, 4, 1], "largest_force_eV_per_angstrom": 0.027, "relaxation_settled": true, "thickest_mixed_layer_angstrom": 0.0, "contact_atoms": 42, "contact_atoms_over_3.6_angstrom_from_the_semiconductors": 30, "structure_from_the_learned_potential": {"lattice_angstrom": [[0.0, 5.098, 0.0], [-9.436, 0.0, 0.0], [3.14, -0.049, 40.668]], "species": ["Pd", "Pd", "Pd", "Pd", "Pd", "Pd", "La", "La", "Pd", "Pd", "Pd", "Pd", "N", "N", "N", "Al", "Al", "Al", "N", "Ga", "Ga", "Ga", "N", "N", "Al", "N", "N", "N", "Al", "Al", "N", "N", "Ga", "Ga", "N", "Ga", "Al", "N", "Al", "N", "Al", "N", "Ga", "N", "Ga", "N", "Ga", "N", "Al", "N", "Al", "N", "Al", "N", "Ga", "N", "Ga", "N", "Ga", "N", "Al", "N", "Al", "N", "Al", "N", "Ga", "N", "Ga", "N", "Ga", "N", "Al", "N", "Al", "N", "Al", "N", "Ga", "N", "Ga", "N", "Ga", "N", "Al", "N", "Al", "N", "Al", "N", "Ga", "N", "Ga", "N", "Ga", "N", "Al", "N", "Al", "Al", "N", "N", "N", "N", "Ga", "Ga", "N", "Ga", "N", "N", "Al", "Al", "Al", "N", "N", "N", "N", "Ga", "Ga", "Ga", "Pd", "Pd", "Pd", "Pd", "La", "La", "Pd", "Pd", "Pd", "Pd", "Pd", "Pd", "Pd", "Pd", "La", "La", "Pd", "Pd", "Pd", "Pd", "Pd", "Pd", "Pd", "Pd", "Pd", "Pd", "La", "La", "Pd", "Pd"], "cartesian_positions_angstrom": [[-4.712, 3.249, -15.808], [-2.497, 1.716, -15.784], [-6.934, 1.726, -15.786], [-2.201, 4.26, -15.776], [-7.215, 4.272, -15.773], [-9.431, 0.655, -15.747], [-4.718, 0.587, -14.182], [-9.436, 3.01, -13.766], [-1.652, 0.501, -13.419], [-7.781, 0.503, -13.419], [-3.096, 3.084, -13.403], [-6.344, 3.084, -13.4], [-9.436, 3.239, -11.362], [-3.125, 3.213, -11.307], [-6.312, 3.214, -11.306], [-9.436, 5.096, -11.281], [-6.379, 5.059, -11.242], [-3.057, 5.058, -11.242], [-4.718, 0.577, -10.553], [-4.718, 2.542, -10.513], [-1.541, 2.561, -10.461], [-7.896, 2.56, -10.46], [-1.54, 0.614, -10.375], [-7.896, 0.614, -10.375], [-4.718, 5.091, -8.64], [-4.719, 3.198, -8.67], [-1.57, 3.208, -8.622], [-7.867, 3.208, -8.622], [-7.874, 5.095, -8.567], [-1.561, 5.095, -8.567], [-3.159, 0.58, -7.73], [-6.278, 0.58, -7.73], [-6.285, 2.548, -7.73], [-3.151, 2.548, -7.731], [-0.0, 0.585, -7.684], [-0.0, 2.548, -7.706], [-6.286, 0.007, -5.897], [-6.29, 3.209, -5.912], [-3.149, 0.007, -5.897], [-3.147, 3.209, -5.912], [-9.436, 0.006, -5.876], [-9.436, 3.214, -5.895], [-7.864, 2.55, -4.994], [-7.864, 0.584, -4.994], [-4.718, 2.55, -4.994], [-4.718, 0.584, -4.994], [-1.573, 2.55, -4.994], [-1.573, 0.584, -4.994], [-4.718, 0.012, -3.178], [-4.718, 3.217, -3.178], [-1.573, 0.012, -3.178], [-1.573, 3.217, -3.178], [-7.864, 0.012, -3.178], [-7.864, 3.217, -3.178], [-6.291, 2.55, -2.27], [-6.291, 0.584, -2.27], [-3.145, 2.55, -2.27], [-3.145, 0.584, -2.27], [-9.436, 2.55, -2.27], [-9.436, 0.584, -2.27], [-3.145, 0.012, -0.454], [-3.145, 3.217, -0.454], [-9.436, 0.012, -0.454], [-9.436, 3.217, -0.454], [-6.291, 0.012, -0.454], [-6.291, 3.217, -0.454], [-4.718, 2.55, 0.454], [-4.718, 0.584, 0.454], [-1.573, 2.55, 0.454], [-1.573, 0.584, 0.454], [-7.864, 2.55, 0.454], [-7.864, 0.584, 0.454], [-1.573, 0.012, 2.27], [-1.573, 3.217, 2.27], [-7.864, 0.012, 2.27], [-7.864, 3.217, 2.27], [-4.718, 0.012, 2.27], [-4.718, 3.217, 2.27], [-3.145, 2.55, 3.178], [-3.145, 0.584, 3.178], [-9.436, 2.55, 3.178], [-9.436, 0.584, 3.178], [-6.291, 2.55, 3.178], [-6.291, 0.584, 3.178], [-9.436, 0.012, 4.994], [-9.436, 3.217, 4.994], [-6.291, 0.012, 4.994], [-6.291, 3.217, 4.994], [-3.145, 0.012, 4.994], [-3.145, 3.217, 4.994], [-1.573, 2.548, 5.882], [-1.573, 0.59, 5.887], [-7.858, 2.552, 5.904], [-7.862, 0.587, 5.904], [-4.722, 2.552, 5.905], [-4.721, 0.587, 5.904], [-1.572, 5.116, 7.696], [-1.572, 3.224, 7.692], [-4.724, 5.114, 7.72], [-7.857, 5.114, 7.72], [-7.849, 3.217, 7.738], [-4.732, 3.216, 7.739], [-3.144, 0.594, 8.593], [-0.002, 0.594, 8.593], [-0.01, 2.546, 8.585], [-3.133, 2.546, 8.586], [-6.291, 0.581, 8.646], [-6.29, 2.544, 8.665], [-0.031, 3.258, 10.397], [-3.111, 3.257, 10.4], [-0.028, 5.138, 10.42], [-3.116, 5.138, 10.421], [-6.29, 5.123, 10.484], [-6.289, 3.225, 10.581], [-4.695, 0.626, 11.241], [-7.887, 0.626, 11.24], [-1.572, 0.64, 11.276], [-7.953, 2.534, 11.294], [-4.625, 2.533, 11.296], [-1.57, 2.573, 11.347], [-7.906, 0.461, 13.352], [-4.68, 0.463, 13.354], [-9.374, 3.019, 13.444], [-3.207, 3.018, 13.446], [-1.572, 0.426, 13.685], [-6.292, 3.075, 14.124], [-6.286, 0.67, 15.761], [-1.569, 3.178, 15.741], [-8.809, 1.65, 15.752], [-3.757, 1.641, 15.753], [-4.102, 4.198, 15.766], [-8.477, 4.206, 15.766], [-3.125, 3.046, 18.034], [-7.86, 0.509, 18.037], [-1.576, 0.497, 18.081], [-6.295, 3.052, 18.196], [-0.02, 3.046, 18.036], [-4.722, 0.507, 18.037], [-3.935, 1.778, 20.323], [-8.653, 4.328, 20.317], [-1.57, 3.039, 20.322], [-6.288, 0.49, 20.319], [-8.639, 1.779, 20.324], [-3.922, 4.328, 20.317], [-3.154, 3.06, 22.603], [-7.839, 0.5, 22.61], [-1.58, 0.506, 22.424], [-6.297, 3.047, 22.545], [0.004, 3.057, 22.604], [-4.747, 0.499, 22.61]]}, "structure_relaxed_in_r2scan": {"lattice_angstrom": [[0.0, 5.098, 0.0], [-9.436, 0.0, 0.0], [3.144, -0.09, 40.622]], "species": ["Pd", "Pd", "Pd", "Pd", "Pd", "Pd", "La", "La", "Pd", "Pd", "Pd", "Pd", "N", "N", "N", "Al", "Al", "Al", "N", "Ga", "Ga", "Ga", "N", "N", "Al", "N", "N", "N", "Al", "Al", "N", "N", "Ga", "Ga", "N", "Ga", "Al", "N", "Al", "N", "Al", "N", "Ga", "N", "Ga", "N", "Ga", "N", "Al", "N", "Al", "N", "Al", "N", "Ga", "N", "Ga", "N", "Ga", "N", "Al", "N", "Al", "N", "Al", "N", "Ga", "N", "Ga", "N", "Ga", "N", "Al", "N", "Al", "N", "Al", "N", "Ga", "N", "Ga", "N", "Ga", "N", "Al", "N", "Al", "N", "Al", "N", "Ga", "N", "Ga", "N", "Ga", "N", "Al", "N", "Al", "Al", "N", "N", "N", "N", "Ga", "Ga", "N", "Ga", "N", "N", "Al", "Al", "Al", "N", "N", "N", "N", "Ga", "Ga", "Ga", "Pd", "Pd", "Pd", "Pd", "La", "La", "Pd", "Pd", "Pd", "Pd", "Pd", "Pd", "Pd", "Pd", "La", "La", "Pd", "Pd", "Pd", "Pd", "Pd", "Pd", "Pd", "Pd", "Pd", "Pd", "La", "La", "Pd", "Pd"], "cartesian_positions_angstrom": [[-4.717, 3.366, -15.779], [-2.537, 1.769, -15.778], [-6.897, 1.769, -15.778], [-2.173, 4.314, -15.77], [-7.262, 4.313, -15.77], [-9.435, 0.764, -15.761], [-4.718, 0.684, -14.23], [-9.435, 3.119, -13.812], [-1.588, 0.597, -13.427], [-7.846, 0.597, -13.427], [-3.066, 3.224, -13.39], [-6.369, 3.223, -13.39], [-9.436, 3.262, -11.365], [-3.124, 3.234, -11.289], [-6.312, 3.234, -11.289], [-9.436, 5.128, -11.282], [-6.39, 5.075, -11.274], [-3.046, 5.075, -11.273], [-4.718, 0.592, -10.56], [-4.718, 2.556, -10.517], [-1.539, 2.575, -10.464], [-7.897, 2.575, -10.464], [-1.544, 0.626, -10.357], [-7.893, 0.626, -10.357], [-4.718, 5.097, -8.659], [-4.718, 3.204, -8.661], [-1.567, 3.216, -8.613], [-7.869, 3.216, -8.613], [-7.873, 5.102, -8.571], [-1.563, 5.102, -8.571], [-3.162, 0.584, -7.728], [-6.274, 0.584, -7.728], [-6.286, 2.552, -7.734], [-3.15, 2.551, -7.734], [0.0, 0.59, -7.678], [0.0, 2.551, -7.706], [-6.285, 0.008, -5.904], [-6.289, 3.21, -5.909], [-3.151, 0.008, -5.904], [-3.147, 3.21, -5.909], [-9.436, 0.006, -5.88], [-9.436, 3.214, -5.89], [-7.864, 2.55, -4.994], [-7.864, 0.584, -4.994], [-4.718, 2.55, -4.994], [-4.718, 0.584, -4.994], [-1.573, 2.55, -4.994], [-1.573, 0.584, -4.994], [-4.718, 0.012, -3.178], [-4.718, 3.217, -3.178], [-1.573, 0.012, -3.178], [-1.573, 3.217, -3.178], [-7.864, 0.012, -3.178], [-7.864, 3.217, -3.178], [-6.291, 2.55, -2.27], [-6.291, 0.584, -2.27], [-3.145, 2.55, -2.27], [-3.145, 0.584, -2.27], [-9.436, 2.55, -2.27], [-9.436, 0.584, -2.27], [-3.145, 0.012, -0.454], [-3.145, 3.217, -0.454], [-9.436, 0.012, -0.454], [-9.436, 3.217, -0.454], [-6.291, 0.012, -0.454], [-6.291, 3.217, -0.454], [-4.718, 2.55, 0.454], [-4.718, 0.584, 0.454], [-1.573, 2.55, 0.454], [-1.573, 0.584, 0.454], [-7.864, 2.55, 0.454], [-7.864, 0.584, 0.454], [-1.573, 0.012, 2.27], [-1.573, 3.217, 2.27], [-7.864, 0.012, 2.27], [-7.864, 3.217, 2.27], [-4.718, 0.012, 2.27], [-4.718, 3.217, 2.27], [-3.145, 2.55, 3.178], [-3.145, 0.584, 3.178], [-9.436, 2.55, 3.178], [-9.436, 0.584, 3.178], [-6.291, 2.55, 3.178], [-6.291, 0.584, 3.178], [-9.436, 0.012, 4.994], [-9.436, 3.217, 4.994], [-6.291, 0.012, 4.994], [-6.291, 3.217, 4.994], [-3.145, 0.012, 4.994], [-3.145, 3.217, 4.994], [-1.573, 2.546, 5.882], [-1.573, 0.59, 5.88], [-7.858, 2.55, 5.91], [-7.861, 0.587, 5.9], [-4.724, 2.55, 5.91], [-4.72, 0.587, 5.9], [-1.573, 5.112, 7.69], [-1.573, 3.221, 7.685], [-4.723, 5.111, 7.721], [-7.859, 5.111, 7.721], [-7.843, 3.213, 7.741], [-4.738, 3.213, 7.741], [-3.139, 0.593, 8.58], [-0.006, 0.593, 8.58], [-0.011, 2.54, 8.585], [-3.134, 2.54, 8.585], [-6.291, 0.58, 8.635], [-6.291, 2.537, 8.684], [-0.03, 3.259, 10.376], [-3.116, 3.259, 10.376], [-0.034, 5.139, 10.416], [-3.111, 5.139, 10.416], [-6.291, 5.12, 10.481], [-6.291, 3.225, 10.595], [-4.692, 0.632, 11.2], [-7.889, 0.632, 11.2], [-1.573, 0.653, 11.272], [-7.966, 2.53, 11.324], [-4.616, 2.53, 11.324], [-1.573, 2.599, 11.358], [-7.936, 0.59, 13.32], [-4.645, 0.59, 13.32], [-9.431, 3.093, 13.427], [-3.15, 3.093, 13.427], [-1.572, 0.504, 13.725], [-6.291, 3.169, 14.156], [-6.291, 0.737, 15.716], [-1.573, 3.236, 15.734], [-8.83, 1.688, 15.721], [-3.752, 1.688, 15.721], [-4.109, 4.244, 15.738], [-8.472, 4.244, 15.738], [-3.12, 3.09, 18.01], [-7.878, 0.568, 17.988], [-1.572, 0.535, 18.08], [-6.29, 3.101, 18.193], [-0.026, 3.09, 18.01], [-4.703, 0.568, 17.988], [-4.008, 1.861, 20.293], [-8.726, 4.41, 20.286], [-1.573, 3.003, 20.31], [-6.291, 0.453, 20.266], [-8.574, 1.861, 20.292], [-3.856, 4.41, 20.285], [-3.169, 3.108, 22.588], [-7.828, 0.539, 22.571], [-1.572, 0.546, 22.373], [-6.29, 3.08, 22.488], [0.024, 3.108, 22.588], [-4.754, 0.539, 22.571]]}}, {"contact_face": "(10-10)", "contact_strains_percent": [5.5, -4.6], "area_angstrom2": 48.1, "formula": "Al27Ga27La9N54Pd31", "electron_barrier_eV": 2.07, "hole_barrier_eV": 2.12, "interface_energy_J_per_m2": 0.99, "rough_electron_barrier_at_the_opposite_face_eV": 1.79, "k_mesh": [6, 4, 1], "largest_force_eV_per_angstrom": 0.083, "relaxation_settled": true, "thickest_mixed_layer_angstrom": 0.0, "contact_atoms": 40, "contact_atoms_over_3.6_angstrom_from_the_semiconductors": 32, "structure_from_the_learned_potential": {"lattice_angstrom": [[0.0, 5.098, 0.0], [-9.436, 0.0, 0.0], [-3.17, 0.108, 40.81]], "species": ["Pd", "Pd", "Pd", "Pd", "Pd", "La", "Pd", "Pd", "Pd", "Pd", "La", "La", "N", "N", "N", "Al", "Al", "Al", "Ga", "N", "N", "N", "Ga", "Ga", "N", "Al", "Al", "Al", "N", "N", "N", "N", "N", "Ga", "Ga", "Ga", "Al", "N", "Al", "N", "Al", "N", "Ga", "N", "Ga", "N", "Ga", "N", "Al", "N", "Al", "N", "Al", "N", "Ga", "N", "Ga", "N", "Ga", "N", "Al", "N", "Al", "N", "Al", "N", "Ga", "N", "Ga", "N", "Ga", "N", "Al", "N", "Al", "N", "Al", "N", "Ga", "N", "Ga", "N", "Ga", "N", "Al", "N", "Al", "N", "Al", "N", "Ga", "N", "Ga", "N", "Ga", "N", "Al", "Al", "Al", "N", "N", "N", "N", "N", "N", "Ga", "Ga", "Ga", "Al", "Al", "N", "Al", "N", "N", "N", "N", "Ga", "N", "Ga", "Ga", "Pd", "La", "La", "Pd", "Pd", "Pd", "Pd", "Pd", "Pd", "Pd", "Pd", "Pd", "La", "La", "Pd", "Pd", "Pd", "Pd", "Pd", "Pd", "Pd", "Pd", "Pd", "Pd", "La", "La", "Pd", "Pd"], "cartesian_positions_angstrom": [[-8.661, 2.447, -16.681], [-3.916, 2.454, -16.677], [-1.572, 0.736, -16.798], [-6.284, 1.014, -16.236], [-6.291, 3.576, -15.684], [-1.569, 3.3, -15.296], [-3.86, 0.084, -15.013], [-8.712, 0.073, -15.021], [-6.288, 0.226, -13.695], [-1.566, 0.604, -13.548], [-4.511, 2.591, -13.369], [-8.074, 2.58, -13.363], [-9.388, 3.187, -11.408], [-3.193, 3.188, -11.41], [-6.291, 3.136, -11.412], [-0.06, 5.051, -11.355], [-3.086, 5.051, -11.354], [-6.292, 5.039, -11.314], [-1.573, 2.54, -10.55], [-4.689, 0.575, -10.474], [-7.894, 0.575, -10.475], [-1.573, 0.582, -10.418], [-7.855, 2.54, -10.374], [-4.726, 2.54, -10.376], [-1.573, 3.194, -8.683], [-4.706, 5.102, -8.615], [-7.875, 5.102, -8.615], [-1.572, 5.088, -8.607], [-7.86, 3.211, -8.602], [-4.722, 3.211, -8.603], [-6.291, 0.582, -7.735], [-3.144, 0.579, -7.718], [-0.002, 0.579, -7.718], [-0.022, 2.543, -7.721], [-3.124, 2.543, -7.721], [-6.291, 2.544, -7.69], [-6.29, 0.01, -5.894], [-6.291, 3.216, -5.898], [-3.144, 0.007, -5.892], [-3.143, 3.21, -5.913], [-9.436, 0.007, -5.892], [-9.439, 3.21, -5.912], [-7.864, 2.55, -4.994], [-7.864, 0.584, -4.994], [-4.718, 2.55, -4.994], [-4.718, 0.584, -4.994], [-1.573, 2.55, -4.994], [-1.573, 0.584, -4.994], [-4.718, 0.012, -3.178], [-4.718, 3.217, -3.178], [-1.573, 0.012, -3.178], [-1.573, 3.217, -3.178], [-7.864, 0.012, -3.178], [-7.864, 3.217, -3.178], [-6.291, 2.55, -2.27], [-6.291, 0.584, -2.27], [-3.145, 2.55, -2.27], [-3.145, 0.584, -2.27], [-9.436, 2.55, -2.27], [-9.436, 0.584, -2.27], [-3.145, 0.012, -0.454], [-3.145, 3.217, -0.454], [-9.436, 0.012, -0.454], [-9.436, 3.217, -0.454], [-6.291, 0.012, -0.454], [-6.291, 3.217, -0.454], [-4.718, 2.55, 0.454], [-4.718, 0.584, 0.454], [-1.573, 2.55, 0.454], [-1.573, 0.584, 0.454], [-7.864, 2.55, 0.454], [-7.864, 0.584, 0.454], [-1.573, 0.012, 2.27], [-1.573, 3.217, 2.27], [-7.864, 0.012, 2.27], [-7.864, 3.217, 2.27], [-4.718, 0.012, 2.27], [-4.718, 3.217, 2.27], [-3.145, 2.55, 3.178], [-3.145, 0.584, 3.178], [-9.436, 2.55, 3.178], [-9.436, 0.584, 3.178], [-6.291, 2.55, 3.178], [-6.291, 0.584, 3.178], [-9.436, 0.012, 4.994], [-9.436, 3.217, 4.994], [-6.291, 0.012, 4.994], [-6.291, 3.217, 4.994], [-3.145, 0.012, 4.994], [-3.145, 3.217, 4.994], [-1.574, 2.552, 5.9], [-1.572, 0.588, 5.9], [-7.861, 2.552, 5.9], [-7.865, 0.588, 5.901], [-4.718, 2.553, 5.901], [-4.719, 0.59, 5.886], [-4.718, 5.115, 7.685], [-1.566, 5.116, 7.712], [-7.867, 5.115, 7.713], [-1.578, 3.22, 7.728], [-7.858, 3.219, 7.728], [-4.718, 3.22, 7.733], [-3.156, 0.594, 8.585], [-6.28, 0.594, 8.589], [0.001, 0.59, 8.624], [0.0, 2.544, 8.605], [-6.288, 2.554, 8.637], [-3.146, 2.554, 8.636], [-3.185, 5.124, 10.376], [-6.246, 5.124, 10.382], [0.0, 3.246, 10.439], [0.0, 5.135, 10.471], [-3.146, 3.228, 10.501], [-6.29, 3.228, 10.502], [-7.817, 0.603, 11.276], [-1.62, 0.602, 11.277], [-4.718, 2.519, 11.434], [-4.714, 0.573, 11.361], [-1.551, 2.519, 11.33], [-7.884, 2.52, 11.33], [-0.002, 2.905, 13.32], [-2.69, 0.172, 13.436], [-6.788, 0.166, 13.451], [-4.732, 3.099, 13.804], [-2.339, 2.666, 14.9], [-7.117, 2.661, 14.918], [-4.733, 1.141, 15.574], [-0.014, 1.297, 15.486], [-0.013, 3.854, 15.806], [-4.733, 3.664, 16.509], [-2.386, 0.105, 16.51], [-7.08, 0.104, 16.523], [-7.303, 2.631, 18.023], [-2.183, 2.633, 18.016], [-4.736, 0.738, 18.225], [-0.021, 0.249, 17.969], [-7.044, 0.05, 19.571], [-2.427, 0.051, 19.566], [-4.735, 3.482, 19.719], [-0.019, 3.826, 20.13], [-4.735, 0.92, 20.99], [-0.019, 1.281, 20.406], [-7.035, 2.58, 21.065], [-2.439, 2.582, 21.06], [-7.344, 0.02, 22.54], [-2.137, 0.02, 22.537], [-4.736, 3.258, 22.538], [-0.022, 2.828, 22.572]]}, "structure_relaxed_in_r2scan": {"lattice_angstrom": [[0.0, 5.098, 0.0], [-9.436, 0.0, 0.0], [-3.165, 0.09, 40.838]], "species": ["Pd", "Pd", "Pd", "Pd", "Pd", "La", "Pd", "Pd", "Pd", "Pd", "La", "La", "N", "N", "N", "Al", "Al", "Al", "Ga", "N", "N", "N", "Ga", "Ga", "N", "Al", "Al", "Al", "N", "N", "N", "N", "N", "Ga", "Ga", "Ga", "Al", "N", "Al", "N", "Al", "N", "Ga", "N", "Ga", "N", "Ga", "N", "Al", "N", "Al", "N", "Al", "N", "Ga", "N", "Ga", "N", "Ga", "N", "Al", "N", "Al", "N", "Al", "N", "Ga", "N", "Ga", "N", "Ga", "N", "Al", "N", "Al", "N", "Al", "N", "Ga", "N", "Ga", "N", "Ga", "N", "Al", "N", "Al", "N", "Al", "N", "Ga", "N", "Ga", "N", "Ga", "N", "Al", "Al", "Al", "N", "N", "N", "N", "N", "N", "Ga", "Ga", "Ga", "Al", "Al", "N", "Al", "N", "N", "N", "N", "Ga", "N", "Ga", "Ga", "Pd", "La", "La", "Pd", "Pd", "Pd", "Pd", "Pd", "Pd", "Pd", "Pd", "Pd", "La", "La", "Pd", "Pd", "Pd", "Pd", "Pd", "Pd", "Pd", "Pd", "Pd", "Pd", "La", "La", "Pd", "Pd"], "cartesian_positions_angstrom": [[-8.653, 2.499, -16.697], [-3.926, 2.499, -16.697], [-1.572, 0.773, -16.871], [-6.29, 1.091, -16.211], [-6.29, 3.658, -15.749], [-1.572, 3.315, -15.31], [-3.869, 0.135, -15.035], [-8.71, 0.134, -15.036], [-6.29, 0.285, -13.712], [-1.571, 0.602, -13.575], [-4.521, 2.674, -13.384], [-8.06, 2.673, -13.384], [-9.383, 3.202, -11.396], [-3.198, 3.202, -11.396], [-6.291, 3.151, -11.382], [-0.056, 5.074, -11.372], [-3.089, 5.074, -11.372], [-6.291, 5.062, -11.328], [-1.572, 2.554, -10.567], [-4.687, 0.578, -10.448], [-7.894, 0.578, -10.448], [-1.573, 0.594, -10.414], [-7.853, 2.54, -10.379], [-4.728, 2.54, -10.379], [-1.573, 3.201, -8.675], [-4.705, 5.104, -8.621], [-7.876, 5.104, -8.621], [-1.573, 5.095, -8.619], [-7.861, 3.213, -8.592], [-4.72, 3.213, -8.592], [-6.291, 0.583, -7.724], [-3.142, 0.582, -7.71], [-0.003, 0.582, -7.71], [-0.023, 2.544, -7.728], [-3.122, 2.544, -7.728], [-6.291, 2.543, -7.695], [-6.291, 0.009, -5.902], [-6.291, 3.214, -5.891], [-3.144, 0.007, -5.899], [-3.143, 3.209, -5.906], [-9.437, 0.007, -5.9], [-9.439, 3.209, -5.906], [-7.864, 2.55, -4.994], [-7.864, 0.584, -4.994], [-4.718, 2.55, -4.994], [-4.718, 0.584, -4.994], [-1.573, 2.55, -4.994], [-1.573, 0.584, -4.994], [-4.718, 0.012, -3.178], [-4.718, 3.217, -3.178], [-1.573, 0.012, -3.178], [-1.573, 3.217, -3.178], [-7.864, 0.012, -3.178], [-7.864, 3.217, -3.178], [-6.291, 2.55, -2.27], [-6.291, 0.584, -2.27], [-3.145, 2.55, -2.27], [-3.145, 0.584, -2.27], [-9.436, 2.55, -2.27], [-9.436, 0.584, -2.27], [-3.145, 0.012, -0.454], [-3.145, 3.217, -0.454], [-9.436, 0.012, -0.454], [-9.436, 3.217, -0.454], [-6.291, 0.012, -0.454], [-6.291, 3.217, -0.454], [-4.718, 2.55, 0.454], [-4.718, 0.584, 0.454], [-1.573, 2.55, 0.454], [-1.573, 0.584, 0.454], [-7.864, 2.55, 0.454], [-7.864, 0.584, 0.454], [-1.573, 0.012, 2.27], [-1.573, 3.217, 2.27], [-7.864, 0.012, 2.27], [-7.864, 3.217, 2.27], [-4.718, 0.012, 2.27], [-4.718, 3.217, 2.27], [-3.145, 2.55, 3.178], [-3.145, 0.584, 3.178], [-9.436, 2.55, 3.178], [-9.436, 0.584, 3.178], [-6.291, 2.55, 3.178], [-6.291, 0.584, 3.178], [-9.436, 0.012, 4.994], [-9.436, 3.217, 4.994], [-6.291, 0.012, 4.994], [-6.291, 3.217, 4.994], [-3.145, 0.012, 4.994], [-3.145, 3.217, 4.994], [-1.575, 2.549, 5.905], [-1.572, 0.588, 5.894], [-7.861, 2.549, 5.905], [-7.864, 0.588, 5.895], [-4.718, 2.552, 5.91], [-4.718, 0.591, 5.882], [-4.719, 5.114, 7.69], [-1.569, 5.112, 7.714], [-7.867, 5.112, 7.716], [-1.581, 3.215, 7.724], [-7.856, 3.215, 7.724], [-4.718, 3.218, 7.733], [-3.155, 0.595, 8.576], [-6.281, 0.594, 8.579], [-0.0, 0.589, 8.611], [-0.0, 2.537, 8.605], [-6.287, 2.551, 8.654], [-3.15, 2.551, 8.654], [-3.192, 5.123, 10.379], [-6.243, 5.124, 10.384], [-0.001, 3.242, 10.42], [-0.001, 5.133, 10.471], [-3.147, 3.229, 10.494], [-6.29, 3.229, 10.494], [-7.82, 0.605, 11.253], [-1.618, 0.604, 11.253], [-4.719, 2.53, 11.484], [-4.716, 0.589, 11.327], [-1.55, 2.524, 11.335], [-7.888, 2.524, 11.334], [-0.0, 2.934, 13.296], [-2.624, 0.191, 13.452], [-6.857, 0.188, 13.465], [-4.73, 3.153, 13.867], [-2.326, 2.668, 14.877], [-7.128, 2.666, 14.896], [-4.733, 1.093, 15.539], [-0.014, 1.287, 15.45], [-0.013, 3.849, 15.791], [-4.735, 3.596, 16.638], [-2.395, 0.098, 16.496], [-7.07, 0.102, 16.505], [-7.36, 2.634, 18.027], [-2.117, 2.632, 18.02], [-4.735, 0.807, 18.211], [-0.018, 0.23, 17.952], [-7.033, 0.062, 19.558], [-2.438, 0.061, 19.554], [-4.736, 3.476, 19.662], [-0.019, 3.863, 20.158], [-4.736, 0.919, 20.99], [-0.019, 1.316, 20.371], [-7.028, 2.599, 21.056], [-2.444, 2.599, 21.054], [-7.377, 0.049, 22.514], [-2.099, 0.049, 22.512], [-4.736, 3.286, 22.524], [-0.019, 2.81, 22.576]]}}, {"contact_face": "(10-11)", "contact_strains_percent": [-2.2, -4.6], "area_angstrom2": 64.1, "formula": "Al36Ga36La11N72Pd40", "electron_barrier_eV": 2.35, "hole_barrier_eV": 1.84, "interface_energy_J_per_m2": 1.15, "rough_electron_barrier_at_the_opposite_face_eV": 1.56, "k_mesh": [6, 2, 1], "largest_force_eV_per_angstrom": 0.055, "relaxation_settled": true, "thickest_mixed_layer_angstrom": 0.0, "contact_atoms": 51, "contact_atoms_over_3.6_angstrom_from_the_semiconductors": 36, "structure_from_the_learned_potential": {"lattice_angstrom": [[0.0, 5.098, 0.0], [-12.582, 0.0, 0.0], [-3.531, -0.458, 39.67]], "species": ["Pd", "Pd", "Pd", "Pd", "Pd", "Pd", "Pd", "La", "Pd", "La", "La", "Pd", "N", "Al", "N", "N", "Al", "Al", "N", "Al", "N", "N", "Ga", "Ga", "N", "Ga", "N", "Ga", "Al", "N", "N", "Al", "Al", "N", "Al", "N", "N", "N", "N", "N", "Ga", "Ga", "Ga", "Ga", "Al", "N", "Al", "N", "Al", "N", "Al", "N", "Ga", "N", "Ga", "N", "Ga", "N", "Ga", "N", "Al", "N", "Al", "N", "Al", "N", "Al", "N", "Ga", "N", "Ga", "N", "Ga", "N", "Ga", "N", "Al", "N", "Al", "N", "Al", "N", "Al", "N", "Ga", "N", "Ga", "N", "Ga", "N", "Ga", "N", "Al", "N", "Al", "N", "Al", "N", "Al", "N", "Ga", "N", "Ga", "N", "Ga", "N", "Ga", "N", "Al", "N", "Al", "N", "Al", "N", "Al", "N", "Ga", "N", "Ga", "N", "Ga", "N", "Ga", "N", "Al", "Al", "Al", "Al", "N", "N", "N", "N", "N", "N", "N", "Ga", "N", "Ga", "Ga", "Ga", "Al", "Al", "Al", "N", "Al", "N", "N", "N", "N", "N", "N", "N", "Ga", "Ga", "Ga", "Ga", "Pd", "La", "La", "Pd", "Pd", "Pd", "Pd", "Pd", "Pd", "Pd", "Pd", "La", "La", "Pd", "Pd", "Pd", "Pd", "Pd", "Pd", "Pd", "Pd", "Pd", "Pd", "La", "La", "Pd", "Pd", "Pd", "Pd", "Pd", "Pd", "Pd", "Pd", "Pd", "Pd", "La", "La", "Pd", "Pd"], "cartesian_positions_angstrom": [[-7.211, 0.355, -15.596], [-1.192, 3.339, -15.82], [-9.835, 0.274, -14.933], [-3.674, 2.238, -15.293], [-4.593, -0.393, -16.07], [0.119, 0.157, -14.089], [-2.651, 4.922, -14.102], [-6.191, 3.09, -13.766], [-7.935, 0.661, -13.114], [-10.73, 2.826, -13.492], [-1.76, 2.39, -13.217], [-5.115, 0.56, -13.51], [-12.571, 3.128, -11.449], [-0.008, 5.026, -11.452], [-9.494, 3.191, -11.412], [-6.277, 3.23, -11.352], [-9.436, 5.044, -11.246], [-3.196, 5.01, -11.359], [-3.099, 3.159, -11.336], [-6.253, 5.087, -11.234], [-11.039, 0.565, -10.487], [-1.573, 0.57, -10.518], [-7.872, 2.575, -10.511], [-11.039, 2.526, -10.41], [-7.867, 0.612, -10.426], [-4.7, 2.538, -10.473], [-4.689, 0.581, -10.396], [-1.547, 2.538, -10.34], [-11.021, 5.095, -8.622], [-7.876, 3.207, -8.661], [-11.016, 3.204, -8.626], [-1.57, 5.105, -8.633], [-7.861, 5.094, -8.592], [-4.713, 3.2, -8.637], [-4.704, 5.09, -8.588], [-1.557, 3.215, -8.583], [-12.584, 0.583, -7.733], [-9.447, 0.578, -7.732], [-3.127, 0.581, -7.717], [-6.289, 0.577, -7.718], [-9.426, 2.544, -7.721], [-6.297, 2.547, -7.735], [-3.158, 2.543, -7.701], [-12.569, 2.542, -7.682], [-6.291, 0.007, -5.89], [-6.292, 3.21, -5.916], [-3.141, 0.007, -5.889], [-3.146, 3.211, -5.901], [-12.583, 0.011, -5.894], [-12.58, 3.215, -5.898], [-9.437, 0.007, -5.895], [-9.438, 3.209, -5.912], [-7.864, 2.55, -4.994], [-7.864, 0.584, -4.994], [-4.718, 2.55, -4.994], [-4.718, 0.584, -4.994], [-1.573, 2.55, -4.994], [-1.573, 0.584, -4.994], [-11.009, 2.55, -4.994], [-11.009, 0.584, -4.994], [-4.718, 0.012, -3.178], [-4.718, 3.217, -3.178], [-1.573, 0.012, -3.178], [-1.573, 3.217, -3.178], [-11.009, 0.012, -3.178], [-11.009, 3.217, -3.178], [-7.864, 0.012, -3.178], [-7.864, 3.217, -3.178], [-6.291, 2.55, -2.27], [-6.291, 0.584, -2.27], [-3.145, 2.55, -2.27], [-3.145, 0.584, -2.27], [-12.582, 2.55, -2.27], [-12.582, 0.584, -2.27], [-9.436, 2.55, -2.27], [-9.436, 0.584, -2.27], [-3.145, 0.012, -0.454], [-3.145, 3.217, -0.454], [-12.582, 0.012, -0.454], [-12.582, 3.217, -0.454], [-9.436, 0.012, -0.454], [-9.436, 3.217, -0.454], [-6.291, 0.012, -0.454], [-6.291, 3.217, -0.454], [-4.718, 2.55, 0.454], [-4.718, 0.584, 0.454], [-1.573, 2.55, 0.454], [-1.573, 0.584, 0.454], [-11.009, 2.55, 0.454], [-11.009, 0.584, 0.454], [-7.864, 2.55, 0.454], [-7.864, 0.584, 0.454], [-1.573, 0.012, 2.27], [-1.573, 3.217, 2.27], [-11.009, 0.012, 2.27], [-11.009, 3.217, 2.27], [-7.864, 0.012, 2.27], [-7.864, 3.217, 2.27], [-4.718, 0.012, 2.27], [-4.718, 3.217, 2.27], [-3.145, 2.55, 3.178], [-3.145, 0.584, 3.178], [-12.582, 2.55, 3.178], [-12.582, 0.584, 3.178], [-9.436, 2.55, 3.178], [-9.436, 0.584, 3.178], [-6.291, 2.55, 3.178], [-6.291, 0.584, 3.178], [-12.582, 0.012, 4.994], [-12.582, 3.217, 4.994], [-9.436, 0.012, 4.994], [-9.436, 3.217, 4.994], [-6.291, 0.012, 4.994], [-6.291, 3.217, 4.994], [-3.145, 0.012, 4.994], [-3.145, 3.217, 4.994], [-1.57, 2.554, 5.905], [-1.57, 0.59, 5.899], [-11.01, 2.555, 5.91], [-11.015, 0.589, 5.896], [-7.865, 2.555, 5.906], [-7.864, 0.59, 5.882], [-4.716, 2.553, 5.904], [-4.717, 0.589, 5.894], [-7.864, 5.118, 7.679], [-11.029, 5.116, 7.7], [-4.709, 5.115, 7.704], [-1.563, 5.114, 7.712], [-4.711, 3.217, 7.73], [-1.559, 3.219, 7.726], [-11.011, 3.221, 7.743], [-7.869, 3.223, 7.738], [-9.447, 0.605, 8.555], [-6.3, 0.591, 8.568], [-3.132, 0.593, 8.598], [-3.126, 2.551, 8.626], [0.0, 0.591, 8.635], [-6.286, 2.549, 8.627], [-9.44, 2.566, 8.66], [-12.582, 2.553, 8.66], [-9.441, 5.126, 10.313], [-6.328, 5.113, 10.366], [-3.138, 5.124, 10.411], [-3.109, 3.238, 10.458], [0.001, 5.134, 10.466], [-6.268, 3.224, 10.481], [-0.001, 3.229, 10.493], [-9.43, 3.241, 10.539], [-7.888, 0.592, 11.227], [-4.749, 0.607, 11.169], [-10.954, 0.636, 11.303], [-1.594, 0.629, 11.316], [-4.671, 2.53, 11.334], [-7.808, 2.523, 11.417], [-1.569, 2.558, 11.434], [-11.031, 2.578, 11.493], [-11.935, 4.59, 12.98], [-9.16, 0.142, 13.25], [-4.898, 0.139, 13.451], [-3.638, 2.666, 13.704], [-1.989, 0.217, 13.43], [-7.687, 2.722, 13.977], [-10.749, 2.553, 14.276], [-0.912, 2.722, 14.034], [-6.845, 0.142, 15.247], [-2.748, 4.084, 15.794], [-9.049, 1.417, 16.084], [-5.799, 2.699, 16.408], [-12.363, 0.152, 15.832], [-2.516, 1.516, 16.046], [-9.114, 3.947, 16.04], [-4.678, 0.177, 17.236], [-11.216, 2.64, 17.12], [-7.462, 0.064, 17.862], [-1.127, 3.309, 17.785], [-3.641, 2.66, 18.318], [-10.228, 0.121, 18.144], [-5.677, 4.05, 19.564], [-12.739, 0.976, 18.78], [-8.781, 2.738, 19.117], [-2.72, 0.073, 19.624], [-5.848, 1.501, 19.425], [-11.789, 3.628, 19.655], [-7.944, 0.198, 20.621], [-1.461, 2.548, 20.637], [-10.751, 1.188, 20.583], [-4.096, 2.545, 21.185], [-6.912, 2.754, 21.681], [-0.366, -0.013, 21.706], [-10.024, 3.92, 21.67], [-2.508, 1.32, 23.166], [-12.159, 2.455, 22.913], [-5.486, 0.204, 22.488], [-9.167, 1.562, 22.663], [-2.456, 3.878, 22.901]]}, "structure_relaxed_in_r2scan": {"lattice_angstrom": [[0.0, 5.098, 0.0], [-12.582, 0.0, 0.0], [-3.516, -0.558, 39.692]], "species": ["Pd", "Pd", "Pd", "Pd", "Pd", "Pd", "Pd", "La", "Pd", "La", "La", "Pd", "N", "Al", "N", "N", "Al", "Al", "N", "Al", "N", "N", "Ga", "Ga", "N", "Ga", "N", "Ga", "Al", "N", "N", "Al", "Al", "N", "Al", "N", "N", "N", "N", "N", "Ga", "Ga", "Ga", "Ga", "Al", "N", "Al", "N", "Al", "N", "Al", "N", "Ga", "N", "Ga", "N", "Ga", "N", "Ga", "N", "Al", "N", "Al", "N", "Al", "N", "Al", "N", "Ga", "N", "Ga", "N", "Ga", "N", "Ga", "N", "Al", "N", "Al", "N", "Al", "N", "Al", "N", "Ga", "N", "Ga", "N", "Ga", "N", "Ga", "N", "Al", "N", "Al", "N", "Al", "N", "Al", "N", "Ga", "N", "Ga", "N", "Ga", "N", "Ga", "N", "Al", "N", "Al", "N", "Al", "N", "Al", "N", "Ga", "N", "Ga", "N", "Ga", "N", "Ga", "N", "Al", "Al", "Al", "Al", "N", "N", "N", "N", "N", "N", "N", "Ga", "N", "Ga", "Ga", "Ga", "Al", "Al", "Al", "N", "Al", "N", "N", "N", "N", "N", "N", "N", "Ga", "Ga", "Ga", "Ga", "Pd", "La", "La", "Pd", "Pd", "Pd", "Pd", "Pd", "Pd", "Pd", "Pd", "La", "La", "Pd", "Pd", "Pd", "Pd", "Pd", "Pd", "Pd", "Pd", "Pd", "Pd", "La", "La", "Pd", "Pd", "Pd", "Pd", "Pd", "Pd", "Pd", "Pd", "Pd", "Pd", "La", "La", "Pd", "Pd"], "cartesian_positions_angstrom": [[-7.174, 0.483, -15.596], [-1.221, 3.339, -15.838], [-9.817, 0.375, -14.876], [-3.764, 2.289, -15.437], [-4.676, -0.299, -16.265], [0.1, 0.188, -14.092], [-2.698, 4.931, -14.178], [-6.147, 3.116, -13.745], [-7.917, 0.712, -13.09], [-10.796, 2.871, -13.5], [-1.833, 2.416, -13.246], [-5.124, 0.579, -13.597], [-12.581, 3.139, -11.439], [-0.017, 5.046, -11.472], [-9.505, 3.204, -11.402], [-6.267, 3.251, -11.348], [-9.434, 5.056, -11.262], [-3.211, 5.029, -11.384], [-3.103, 3.17, -11.314], [-6.226, 5.122, -11.259], [-11.034, 0.565, -10.474], [-1.581, 0.574, -10.511], [-7.879, 2.588, -10.531], [-11.045, 2.528, -10.419], [-7.856, 0.617, -10.426], [-4.697, 2.545, -10.462], [-4.686, 0.593, -10.362], [-1.542, 2.542, -10.352], [-11.022, 5.096, -8.632], [-7.871, 3.212, -8.661], [-11.018, 3.204, -8.622], [-1.575, 5.107, -8.648], [-7.86, 5.101, -8.603], [-4.715, 3.204, -8.617], [-4.706, 5.093, -8.581], [-1.559, 3.216, -8.583], [-12.586, 0.583, -7.73], [-9.447, 0.58, -7.729], [-3.126, 0.582, -7.708], [-6.294, 0.582, -7.707], [-9.426, 2.546, -7.73], [-6.298, 2.548, -7.734], [-3.156, 2.543, -7.705], [-12.572, 2.542, -7.69], [-6.292, 0.007, -5.892], [-6.294, 3.21, -5.911], [-3.141, 0.007, -5.892], [-3.144, 3.212, -5.898], [-12.584, 0.009, -5.9], [-12.579, 3.214, -5.894], [-9.437, 0.008, -5.901], [-9.436, 3.209, -5.914], [-7.864, 2.55, -4.994], [-7.864, 0.584, -4.994], [-4.718, 2.55, -4.994], [-4.718, 0.584, -4.994], [-1.573, 2.55, -4.994], [-1.573, 0.584, -4.994], [-11.009, 2.55, -4.994], [-11.009, 0.584, -4.994], [-4.718, 0.012, -3.178], [-4.718, 3.217, -3.178], [-1.573, 0.012, -3.178], [-1.573, 3.217, -3.178], [-11.009, 0.012, -3.178], [-11.009, 3.217, -3.178], [-7.864, 0.012, -3.178], [-7.864, 3.217, -3.178], [-6.291, 2.55, -2.27], [-6.291, 0.584, -2.27], [-3.145, 2.55, -2.27], [-3.145, 0.584, -2.27], [-12.582, 2.55, -2.27], [-12.582, 0.584, -2.27], [-9.436, 2.55, -2.27], [-9.436, 0.584, -2.27], [-3.145, 0.012, -0.454], [-3.145, 3.217, -0.454], [-12.582, 0.012, -0.454], [-12.582, 3.217, -0.454], [-9.436, 0.012, -0.454], [-9.436, 3.217, -0.454], [-6.291, 0.012, -0.454], [-6.291, 3.217, -0.454], [-4.718, 2.55, 0.454], [-4.718, 0.584, 0.454], [-1.573, 2.55, 0.454], [-1.573, 0.584, 0.454], [-11.009, 2.55, 0.454], [-11.009, 0.584, 0.454], [-7.864, 2.55, 0.454], [-7.864, 0.584, 0.454], [-1.573, 0.012, 2.27], [-1.573, 3.217, 2.27], [-11.009, 0.012, 2.27], [-11.009, 3.217, 2.27], [-7.864, 0.012, 2.27], [-7.864, 3.217, 2.27], [-4.718, 0.012, 2.27], [-4.718, 3.217, 2.27], [-3.145, 2.55, 3.178], [-3.145, 0.584, 3.178], [-12.582, 2.55, 3.178], [-12.582, 0.584, 3.178], [-9.436, 2.55, 3.178], [-9.436, 0.584, 3.178], [-6.291, 2.55, 3.178], [-6.291, 0.584, 3.178], [-12.582, 0.012, 4.994], [-12.582, 3.217, 4.994], [-9.436, 0.012, 4.994], [-9.436, 3.217, 4.994], [-6.291, 0.012, 4.994], [-6.291, 3.217, 4.994], [-3.145, 0.012, 4.994], [-3.145, 3.217, 4.994], [-1.57, 2.549, 5.906], [-1.571, 0.587, 5.891], [-11.009, 2.554, 5.916], [-11.012, 0.59, 5.889], [-7.866, 2.552, 5.91], [-7.865, 0.591, 5.879], [-4.716, 2.549, 5.906], [-4.717, 0.587, 5.888], [-7.866, 5.113, 7.68], [-11.026, 5.115, 7.697], [-4.712, 5.108, 7.702], [-1.568, 5.11, 7.708], [-4.711, 3.211, 7.727], [-1.559, 3.216, 7.721], [-11.005, 3.22, 7.742], [-7.871, 3.218, 7.737], [-9.444, 0.604, 8.553], [-6.302, 0.587, 8.56], [-3.138, 0.585, 8.589], [-3.126, 2.54, 8.63], [-0.001, 0.594, 8.608], [-6.287, 2.542, 8.631], [-9.438, 2.562, 8.677], [-12.58, 2.554, 8.662], [-9.442, 5.121, 10.322], [-6.334, 5.109, 10.363], [-3.143, 5.11, 10.413], [-3.108, 3.224, 10.45], [0.005, 5.139, 10.434], [-6.267, 3.219, 10.463], [0.004, 3.231, 10.483], [-9.423, 3.238, 10.538], [-7.887, 0.598, 11.232], [-4.755, 0.588, 11.176], [-10.961, 0.635, 11.283], [-1.586, 0.639, 11.259], [-4.675, 2.518, 11.343], [-7.796, 2.543, 11.449], [-1.563, 2.558, 11.455], [-11.029, 2.569, 11.516], [-11.949, 4.556, 12.936], [-9.16, 0.195, 13.273], [-4.998, 0.068, 13.443], [-3.591, 2.525, 13.647], [-2.017, 0.182, 13.329], [-7.619, 2.77, 14.016], [-10.648, 2.628, 14.286], [-0.888, 2.681, 13.984], [-6.806, 0.134, 15.356], [-2.859, 4.092, 15.588], [-8.954, 1.529, 16.155], [-5.684, 2.669, 16.507], [-12.253, 0.277, 15.648], [-2.367, 1.523, 16.143], [-9.104, 4.057, 16.06], [-4.55, 0.121, 17.301], [-11.184, 2.797, 17.152], [-7.479, 0.066, 17.955], [-1.164, 3.725, 17.526], [-3.435, 2.557, 18.441], [-10.308, 0.247, 18.148], [-5.609, 3.958, 19.533], [-13.051, 1.258, 18.415], [-8.824, 2.699, 19.231], [-2.596, -0.05, 19.808], [-5.731, 1.412, 19.452], [-12.061, 3.92, 19.562], [-7.831, 0.098, 20.691], [-1.299, 2.398, 20.868], [-11.216, 1.468, 20.426], [-3.984, 2.518, 21.208], [-6.777, 2.661, 21.686], [-0.316, -0.099, 21.97], [-10.219, 4.254, 21.532], [-2.538, 1.199, 23.244], [-12.038, 2.428, 23.053], [-5.415, 0.115, 22.474], [-9.273, 1.679, 22.448], [-2.421, 3.752, 23.06]]}}, {"contact_face": "(10-10)", "contact_strains_percent": [-4.6, -6.2], "area_angstrom2": 64.1, "formula": "Al36Ga36La12N72Pd47", "electron_barrier_eV": 2.0, "hole_barrier_eV": 2.18, "interface_energy_J_per_m2": 0.8, "rough_electron_barrier_at_the_opposite_face_eV": 1.82, "k_mesh": [6, 2, 1], "largest_force_eV_per_angstrom": 0.117, "relaxation_settled": true, "thickest_mixed_layer_angstrom": 0.0, "contact_atoms": 59, "contact_atoms_over_3.6_angstrom_from_the_semiconductors": 45, "structure_from_the_learned_potential": {"lattice_angstrom": [[0.0, 5.098, 0.0], [-12.582, 0.0, 0.0], [-1.011, -0.231, 41.865]], "species": ["Pd", "Pd", "Pd", "Pd", "Pd", "Pd", "Pd", "Pd", "Pd", "La", "Pd", "La", "La", "Pd", "Pd", "N", "N", "N", "N", "Al", "Al", "Al", "Al", "Ga", "Ga", "N", "N", "N", "Ga", "N", "Ga", "N", "N", "Al", "Al", "N", "Al", "Al", "N", "N", "N", "N", "N", "Ga", "Ga", "Ga", "Ga", "Al", "N", "Al", "N", "Al", "N", "Al", "N", "Ga", "N", "Ga", "N", "Ga", "N", "Ga", "N", "Al", "N", "Al", "N", "Al", "N", "Al", "N", "Ga", "N", "Ga", "N", "Ga", "N", "Ga", "N", "Al", "N", "Al", "N", "Al", "N", "Al", "N", "Ga", "N", "Ga", "N", "Ga", "N", "Ga", "N", "Al", "N", "Al", "N", "Al", "N", "Al", "N", "Ga", "N", "Ga", "N", "Ga", "N", "Ga", "N", "Al", "N", "Al", "N", "Al", "N", "Al", "N", "Ga", "N", "Ga", "N", "Ga", "N", "Ga", "N", "Al", "Al", "Al", "Al", "N", "N", "N", "N", "N", "N", "N", "N", "Ga", "Ga", "Ga", "Ga", "Al", "Al", "Al", "N", "Al", "N", "N", "N", "N", "N", "N", "N", "Ga", "Ga", "Ga", "Ga", "La", "Pd", "La", "La", "Pd", "Pd", "Pd", "Pd", "Pd", "Pd", "Pd", "Pd", "Pd", "Pd", "Pd", "Pd", "Pd", "Pd", "Pd", "Pd", "La", "La", "La", "Pd", "Pd", "Pd", "Pd", "Pd", "Pd", "Pd", "Pd", "Pd", "Pd", "Pd", "Pd", "Pd", "Pd", "Pd", "La", "La", "La", "Pd", "Pd", "Pd"], "cartesian_positions_angstrom": [[-7.366, 1.208, -16.477], [-11.594, 1.22, -16.453], [-3.195, 1.262, -16.383], [-3.191, 3.838, -15.697], [-11.601, 3.762, -15.628], [-7.366, 3.745, -15.614], [-9.475, 0.197, -15.315], [-5.348, 0.274, -15.085], [-1.04, 0.285, -15.07], [-9.489, 2.728, -13.726], [-3.199, 0.495, -13.627], [-5.207, 2.796, -13.55], [-1.186, 2.809, -13.526], [-11.442, 0.421, -13.492], [-7.515, 0.413, -13.476], [-3.14, 3.168, -11.468], [-0.045, 3.204, -11.39], [-6.249, 3.21, -11.385], [-9.439, 3.23, -11.371], [-9.434, 5.087, -11.326], [-3.148, 5.038, -11.279], [-6.329, 5.07, -11.271], [-12.547, 5.066, -11.267], [-11.028, 2.568, -10.496], [-7.849, 2.57, -10.497], [-4.731, 0.584, -10.445], [-1.564, 0.582, -10.442], [-10.99, 0.61, -10.42], [-4.682, 2.547, -10.438], [-7.883, 0.613, -10.416], [-1.605, 2.545, -10.428], [-11.015, 3.209, -8.652], [-7.86, 3.21, -8.652], [-4.722, 5.099, -8.602], [-1.569, 5.098, -8.6], [-4.709, 3.206, -8.631], [-11.0, 5.101, -8.597], [-7.871, 5.101, -8.596], [-1.582, 3.206, -8.626], [-3.146, 0.58, -7.719], [-12.582, 0.581, -7.717], [-6.291, 0.581, -7.717], [-9.437, 0.584, -7.707], [-9.437, 2.551, -7.734], [-6.298, 2.548, -7.725], [-12.575, 2.548, -7.722], [-3.147, 2.544, -7.703], [-6.291, 0.008, -5.894], [-6.29, 3.21, -5.911], [-3.145, 0.008, -5.892], [-3.146, 3.212, -5.902], [-12.58, 0.008, -5.893], [-12.582, 3.211, -5.909], [-9.436, 0.008, -5.891], [-9.437, 3.21, -5.913], [-7.864, 2.55, -4.994], [-7.864, 0.584, -4.994], [-4.718, 2.55, -4.994], [-4.718, 0.584, -4.994], [-1.573, 2.55, -4.994], [-1.573, 0.584, -4.994], [-11.009, 2.55, -4.994], [-11.009, 0.584, -4.994], [-4.718, 0.012, -3.178], [-4.718, 3.217, -3.178], [-1.573, 0.012, -3.178], [-1.573, 3.217, -3.178], [-11.009, 0.012, -3.178], [-11.009, 3.217, -3.178], [-7.864, 0.012, -3.178], [-7.864, 3.217, -3.178], [-6.291, 2.55, -2.27], [-6.291, 0.584, -2.27], [-3.145, 2.55, -2.27], [-3.145, 0.584, -2.27], [-12.582, 2.55, -2.27], [-12.582, 0.584, -2.27], [-9.436, 2.55, -2.27], [-9.436, 0.584, -2.27], [-3.145, 0.012, -0.454], [-3.145, 3.217, -0.454], [-12.582, 0.012, -0.454], [-12.582, 3.217, -0.454], [-9.436, 0.012, -0.454], [-9.436, 3.217, -0.454], [-6.291, 0.012, -0.454], [-6.291, 3.217, -0.454], [-4.718, 2.55, 0.454], [-4.718, 0.584, 0.454], [-1.573, 2.55, 0.454], [-1.573, 0.584, 0.454], [-11.009, 2.55, 0.454], [-11.009, 0.584, 0.454], [-7.864, 2.55, 0.454], [-7.864, 0.584, 0.454], [-1.573, 0.012, 2.27], [-1.573, 3.217, 2.27], [-11.009, 0.012, 2.27], [-11.009, 3.217, 2.27], [-7.864, 0.012, 2.27], [-7.864, 3.217, 2.27], [-4.718, 0.012, 2.27], [-4.718, 3.217, 2.27], [-3.145, 2.55, 3.178], [-3.145, 0.584, 3.178], [-12.582, 2.55, 3.178], [-12.582, 0.584, 3.178], [-9.436, 2.55, 3.178], [-9.436, 0.584, 3.178], [-6.291, 2.55, 3.178], [-6.291, 0.584, 3.178], [-12.582, 0.012, 4.994], [-12.582, 3.217, 4.994], [-9.436, 0.012, 4.994], [-9.436, 3.217, 4.994], [-6.291, 0.012, 4.994], [-6.291, 3.217, 4.994], [-3.145, 0.012, 4.994], [-3.145, 3.217, 4.994], [-1.577, 2.552, 5.9], [-1.574, 0.588, 5.9], [-11.004, 2.552, 5.9], [-11.008, 0.588, 5.9], [-7.864, 2.555, 5.906], [-7.864, 0.591, 5.893], [-4.717, 2.555, 5.906], [-4.719, 0.591, 5.893], [-4.72, 5.118, 7.694], [-7.861, 5.118, 7.695], [-1.574, 5.117, 7.711], [-11.005, 5.117, 7.712], [-1.586, 3.22, 7.725], [-10.996, 3.22, 7.726], [-7.866, 3.222, 7.734], [-4.716, 3.222, 7.734], [-6.29, 0.598, 8.588], [-3.159, 0.594, 8.6], [-0.0, 0.588, 8.606], [-9.422, 0.594, 8.602], [0.0, 2.542, 8.589], [-6.291, 2.56, 8.644], [-3.149, 2.559, 8.653], [-9.432, 2.559, 8.654], [-6.288, 5.121, 10.376], [-3.192, 5.13, 10.398], [-9.387, 5.131, 10.402], [-0.0, 3.236, 10.407], [0.0, 5.121, 10.437], [-6.29, 3.232, 10.475], [-9.442, 3.232, 10.534], [-3.138, 3.231, 10.534], [-10.979, 0.6, 11.258], [-1.604, 0.599, 11.259], [-7.84, 0.588, 11.344], [-4.736, 0.585, 11.347], [-11.053, 2.512, 11.334], [-1.527, 2.512, 11.336], [-4.728, 2.548, 11.443], [-7.852, 2.55, 11.445], [-6.303, 0.289, 13.409], [-0.0, 2.894, 13.378], [-2.362, 0.042, 13.484], [-10.258, 5.138, 13.496], [-4.852, 2.964, 13.884], [-7.74, 2.964, 13.89], [-2.265, 2.582, 14.835], [-10.325, 2.582, 14.846], [-0.005, 1.14, 15.463], [-8.243, 1.002, 15.624], [-4.355, 1.012, 15.63], [-0.009, 3.662, 16.031], [-4.2, 3.496, 16.485], [-8.39, 3.485, 16.496], [-2.116, 5.184, 16.659], [-6.298, 5.009, 16.941], [-10.479, 5.176, 16.666], [-0.013, 0.179, 18.302], [-4.145, 0.34, 18.421], [-8.448, 0.348, 18.42], [-2.043, 2.577, 18.329], [-6.298, 2.498, 18.435], [-10.564, 2.576, 18.326], [-2.076, 5.142, 20.022], [-6.296, 5.092, 20.013], [-10.524, 5.148, 20.009], [-0.008, 3.54, 20.454], [-4.173, 3.533, 20.42], [-8.424, 3.543, 20.426], [-0.012, 0.995, 21.282], [-4.2, 0.986, 21.261], [-8.394, 0.997, 21.249], [-2.106, 2.578, 21.703], [-6.296, 2.596, 21.678], [-10.495, 2.576, 21.7], [-0.019, 2.816, 23.342], [-4.206, 2.791, 23.333], [-8.383, 2.811, 23.325], [-2.122, 5.101, 23.348], [-6.292, 5.107, 23.333], [-10.49, 5.096, 23.29], [-2.112, 2.577, 24.974], [-6.297, 2.585, 24.968], [-10.489, 2.574, 24.938]]}, "structure_relaxed_in_r2scan": {"lattice_angstrom": [[0.0, 5.098, 0.0], [-12.582, 0.0, 0.0], [-1.013, -0.257, 41.935]], "species": ["Pd", "Pd", "Pd", "Pd", "Pd", "Pd", "Pd", "Pd", "Pd", "La", "Pd", "La", "La", "Pd", "Pd", "N", "N", "N", "N", "Al", "Al", "Al", "Al", "Ga", "Ga", "N", "N", "N", "Ga", "N", "Ga", "N", "N", "Al", "Al", "N", "Al", "Al", "N", "N", "N", "N", "N", "Ga", "Ga", "Ga", "Ga", "Al", "N", "Al", "N", "Al", "N", "Al", "N", "Ga", "N", "Ga", "N", "Ga", "N", "Ga", "N", "Al", "N", "Al", "N", "Al", "N", "Al", "N", "Ga", "N", "Ga", "N", "Ga", "N", "Ga", "N", "Al", "N", "Al", "N", "Al", "N", "Al", "N", "Ga", "N", "Ga", "N", "Ga", "N", "Ga", "N", "Al", "N", "Al", "N", "Al", "N", "Al", "N", "Ga", "N", "Ga", "N", "Ga", "N", "Ga", "N", "Al", "N", "Al", "N", "Al", "N", "Al", "N", "Ga", "N", "Ga", "N", "Ga", "N", "Ga", "N", "Al", "Al", "Al", "Al", "N", "N", "N", "N", "N", "N", "N", "N", "Ga", "Ga", "Ga", "Ga", "Al", "Al", "Al", "N", "Al", "N", "N", "N", "N", "N", "N", "N", "Ga", "Ga", "Ga", "Ga", "La", "Pd", "La", "La", "Pd", "Pd", "Pd", "Pd", "Pd", "Pd", "Pd", "Pd", "Pd", "Pd", "Pd", "Pd", "Pd", "Pd", "Pd", "Pd", "La", "La", "La", "Pd", "Pd", "Pd", "Pd", "Pd", "Pd", "Pd", "Pd", "Pd", "Pd", "Pd", "Pd", "Pd", "Pd", "Pd", "La", "La", "La", "Pd", "Pd", "Pd"], "cartesian_positions_angstrom": [[-7.356, 1.22, -16.504], [-11.591, 1.229, -16.499], [-3.198, 1.265, -16.429], [-3.186, 3.858, -15.766], [-11.604, 3.785, -15.711], [-7.358, 3.774, -15.692], [-9.474, 0.214, -15.371], [-5.343, 0.304, -15.096], [-1.038, 0.321, -15.103], [-9.49, 2.79, -13.739], [-3.187, 0.502, -13.677], [-5.204, 2.838, -13.558], [-1.17, 2.848, -13.536], [-11.458, 0.426, -13.553], [-7.505, 0.421, -13.531], [-3.142, 3.174, -11.455], [-0.042, 3.207, -11.388], [-6.251, 3.21, -11.386], [-9.439, 3.23, -11.38], [-9.433, 5.102, -11.316], [-3.148, 5.052, -11.308], [-6.355, 5.08, -11.29], [-12.521, 5.079, -11.292], [-11.026, 2.569, -10.495], [-7.851, 2.57, -10.497], [-4.738, 0.58, -10.447], [-1.556, 0.578, -10.446], [-10.985, 0.608, -10.39], [-4.686, 2.546, -10.442], [-7.886, 0.61, -10.385], [-1.602, 2.544, -10.433], [-11.013, 3.21, -8.644], [-7.861, 3.211, -8.645], [-4.725, 5.098, -8.613], [-1.567, 5.098, -8.613], [-4.711, 3.206, -8.628], [-11.001, 5.101, -8.589], [-7.872, 5.101, -8.587], [-1.58, 3.206, -8.623], [-3.146, 0.58, -7.723], [-12.584, 0.582, -7.711], [-6.288, 0.582, -7.71], [-9.437, 0.585, -7.694], [-9.436, 2.548, -7.733], [-6.298, 2.546, -7.726], [-12.574, 2.545, -7.724], [-3.147, 2.542, -7.708], [-6.291, 0.007, -5.894], [-6.29, 3.21, -5.909], [-3.146, 0.008, -5.897], [-3.146, 3.212, -5.902], [-12.582, 0.007, -5.894], [-12.582, 3.21, -5.908], [-9.436, 0.006, -5.888], [-9.436, 3.21, -5.91], [-7.864, 2.55, -4.994], [-7.864, 0.584, -4.994], [-4.718, 2.55, -4.994], [-4.718, 0.584, -4.994], [-1.573, 2.55, -4.994], [-1.573, 0.584, -4.994], [-11.009, 2.55, -4.994], [-11.009, 0.584, -4.994], [-4.718, 0.012, -3.178], [-4.718, 3.217, -3.178], [-1.573, 0.012, -3.178], [-1.573, 3.217, -3.178], [-11.009, 0.012, -3.178], [-11.009, 3.217, -3.178], [-7.864, 0.012, -3.178], [-7.864, 3.217, -3.178], [-6.291, 2.55, -2.27], [-6.291, 0.584, -2.27], [-3.145, 2.55, -2.27], [-3.145, 0.584, -2.27], [-12.582, 2.55, -2.27], [-12.582, 0.584, -2.27], [-9.436, 2.55, -2.27], [-9.436, 0.584, -2.27], [-3.145, 0.012, -0.454], [-3.145, 3.217, -0.454], [-12.582, 0.012, -0.454], [-12.582, 3.217, -0.454], [-9.436, 0.012, -0.454], [-9.436, 3.217, -0.454], [-6.291, 0.012, -0.454], [-6.291, 3.217, -0.454], [-4.718, 2.55, 0.454], [-4.718, 0.584, 0.454], [-1.573, 2.55, 0.454], [-1.573, 0.584, 0.454], [-11.009, 2.55, 0.454], [-11.009, 0.584, 0.454], [-7.864, 2.55, 0.454], [-7.864, 0.584, 0.454], [-1.573, 0.012, 2.27], [-1.573, 3.217, 2.27], [-11.009, 0.012, 2.27], [-11.009, 3.217, 2.27], [-7.864, 0.012, 2.27], [-7.864, 3.217, 2.27], [-4.718, 0.012, 2.27], [-4.718, 3.217, 2.27], [-3.145, 2.55, 3.178], [-3.145, 0.584, 3.178], [-12.582, 2.55, 3.178], [-12.582, 0.584, 3.178], [-9.436, 2.55, 3.178], [-9.436, 0.584, 3.178], [-6.291, 2.55, 3.178], [-6.291, 0.584, 3.178], [-12.582, 0.012, 4.994], [-12.582, 3.217, 4.994], [-9.436, 0.012, 4.994], [-9.436, 3.217, 4.994], [-6.291, 0.012, 4.994], [-6.291, 3.217, 4.994], [-3.145, 0.012, 4.994], [-3.145, 3.217, 4.994], [-1.577, 2.55, 5.899], [-1.574, 0.588, 5.896], [-11.004, 2.55, 5.899], [-11.008, 0.588, 5.896], [-7.865, 2.553, 5.906], [-7.864, 0.59, 5.89], [-4.716, 2.553, 5.906], [-4.718, 0.591, 5.889], [-4.72, 5.113, 7.693], [-7.862, 5.113, 7.694], [-1.576, 5.111, 7.708], [-11.006, 5.111, 7.709], [-1.587, 3.215, 7.722], [-10.995, 3.215, 7.722], [-7.868, 3.218, 7.734], [-4.714, 3.218, 7.733], [-6.291, 0.595, 8.579], [-3.158, 0.592, 8.595], [-0.0, 0.586, 8.595], [-9.424, 0.592, 8.596], [-0.0, 2.534, 8.581], [-6.291, 2.552, 8.639], [-3.149, 2.551, 8.656], [-9.434, 2.551, 8.656], [-6.29, 5.113, 10.371], [-3.197, 5.125, 10.399], [-9.385, 5.126, 10.402], [-0.001, 3.233, 10.383], [-0.001, 5.12, 10.428], [-6.291, 3.226, 10.456], [-9.445, 3.227, 10.52], [-3.138, 3.227, 10.519], [-10.98, 0.597, 11.25], [-1.604, 0.597, 11.249], [-7.836, 0.588, 11.329], [-4.744, 0.587, 11.33], [-11.063, 2.521, 11.348], [-1.52, 2.521, 11.347], [-4.729, 2.548, 11.441], [-7.854, 2.549, 11.44], [-6.298, 0.337, 13.422], [-0.004, 2.884, 13.388], [-2.296, 0.076, 13.49], [-10.313, 5.173, 13.497], [-4.882, 2.959, 13.897], [-7.71, 2.958, 13.898], [-2.276, 2.612, 14.825], [-10.317, 2.612, 14.828], [-0.006, 1.111, 15.436], [-8.276, 1.002, 15.642], [-4.32, 1.004, 15.643], [-0.006, 3.619, 16.077], [-4.204, 3.484, 16.479], [-8.39, 3.483, 16.48], [-2.099, 5.176, 16.666], [-6.297, 5.03, 16.934], [-10.497, 5.176, 16.674], [-0.012, 0.197, 18.316], [-4.135, 0.325, 18.416], [-8.457, 0.325, 18.415], [-2.043, 2.594, 18.36], [-6.299, 2.518, 18.44], [-10.554, 2.597, 18.359], [-2.076, 5.152, 20.049], [-6.296, 5.106, 20.021], [-10.523, 5.16, 20.039], [-0.006, 3.587, 20.503], [-4.174, 3.584, 20.478], [-8.424, 3.596, 20.488], [-0.011, 1.044, 21.269], [-4.205, 1.034, 21.239], [-8.389, 1.047, 21.226], [-2.105, 2.589, 21.72], [-6.296, 2.618, 21.694], [-10.494, 2.586, 21.722], [-0.017, 2.806, 23.378], [-4.206, 2.774, 23.367], [-8.382, 2.789, 23.363], [-2.118, 5.109, 23.356], [-6.291, 5.12, 23.342], [-10.488, 5.105, 23.306], [-2.115, 2.558, 24.997], [-6.294, 2.576, 24.997], [-10.487, 2.557, 24.975]]}}], "notes_on_the_results": {"notes": ["the search could add or remove atoms at the chemical potentials given, as if from a reservoir, and the interface energy includes what that gained; had the two crystals been their only source, with pure elements left over or the alloy's proportions shifted, the same cells would give 1.62 J/m², or less if those elements reacted in turn"]}, "run_times": ["structure search with the learned potential PET-MAD, 4 runs (148 to 203 atoms): 631 to 1,196 s each on 16 vCPUs (AMD EPYC, Intel Xeon).", "r²SCAN relaxation in our DFT code, 4 runs (148 to 203 atoms): 406 to 825 s each on 16 vCPUs (AMD EPYC).", "r²SCAN single point in our DFT code (150 atoms): 1,665 s on 16 vCPUs (Intel Xeon).", "r²SCAN single point in our DFT code, 3 runs (148 to 203 atoms): 287 to 345 s each on 16 vCPUs (AMD EPYC, Intel Xeon)."]}